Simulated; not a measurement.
{"formula": "CaHfO3", "space_group": "R-3", "property": "vacancy", "of": {"defect": "Ca vacancy", "charge": 0}, "method": {"name": "r²SCAN supercell, relaxed in a fixed cell", "program": "dft", "known_error": "In 25 pure metals the vacancy's energy was 0.3 eV from the measured one on average and up to 1.1 eV off, and five vacancies other than O's in compounds with a gap were 0.2 to 1.1 eV too low; no alloy or metallic compound was checked, and of magnetic compounds only two oxides, whose O vacancies were 0.3 and 0.9 eV too high."}, "notes": ["It is in a supercell of 80 atoms that repeats every 11.1 Å.", "In the compound the chemical potential of Ca is at most its element's, and wherever it is lower, the vacancy costs less by as much.", "Only the neutral defect was calculated, though in a crystal with a gap a charged one may cost less.", "The values leave out spin–orbit coupling.", "The remaining notes are on the crystal's structure and ground state.", "The gap in r²SCAN is typically 20 to 30% too narrow, by our tests."], "caution": "Some of these results are doubtful; see the notes after them.", "values": {"formation_energy_with_its_atom_put_in_its_element_eV": 10.35, "element_as": "fcc Ca (space group Fm-3m)", "change_of_net_moment_muB": 0.0}, "structure": {"cell": {"a": 5.541, "c": 15.222}, "sites": [["Ca", "6c", 0, 0, 0.1382], ["Hf", "6c", 0, 0, 0.3495], ["O", "18f", 0.0204, 0.3912, 0.9235]], "relaxed_in": "r²SCAN", "starting_structure": "a calculated one from the Open Quantum Materials Database"}, "ground_state": {"method": "r²SCAN", "program": "dft", "energy_above_hull_meV_per_atom": 31, "magnetic_order": "none"}, "notes_on_the_results": {"notes": ["With no atom moved, it would take 11.61 eV in a run without spin, and perhaps far less with spin.", "Relaxing moves the nearest atoms: 6 O by between 0.25 Å inwards and 0.18 Å outwards. That counts only the distance from the site, and the whole move is up to 1.02 Å. The distances that shorten by 0.4 Å or more, to under 3.6 Å, are 1 O–O from 3.29 to 1.48 Å, 1 Ca–O from 3.56 to 2.83 Å, 2 Hf–O from 4.09 to 3.19 Å, 1 Ca–O from 4.31 to 3.27 Å and 1 O–O from 3.29 to 2.88 Å.", "The crystal's gap in r²SCAN is 5.66 eV, and the vacancy leaves 2.0 electrons in it, about 0.5 eV above the valence band, and 2.0 empty states in it, about 4.1 eV above the valence band. Further filled levels lie up to about 0.3 eV above the valence band.", "A learned potential (PET-OMat) gave DFT its first guess, and found no other low minimum by pushing the atoms around this vacancy. Four further starting structures for DFT had a new bond between two of the vacancy's anions. One of those gave the lowest form. Also relaxed: the same site from its first guess, 0.19 eV higher (its largest move is O's 0.17 Å); the same site from a starting structure with bonded anions, 0.49 eV higher (its largest move is O's 1.11 Å and its shortest new contact is O–O at 1.48 Å); the same site from a starting structure with bonded anions, 0.92 eV higher (its largest move is O's 1.73 Å, its shortest new contact is O–O at 1.51 Å and its highest filled level lies about 0.8 eV above the valence band); the same site from a starting structure with bonded anions, 1.21 eV higher.", "The remaining notes are on the crystal's structure and ground state.", "The crystal lies 31 meV per atom above another structure of this formula, one from the Materials Project in space group Pnma."]}, "run_times": {"this_property": ["The learned potential PET-OMat, relaxations of a supercell with a vacancy (79 atoms, 1 defect position): 97 s on 16 vCPUs (AMD EPYC).", "r²SCAN relaxation in a fixed cell, 7 runs (9 k-points): from 52 s (79 atoms, 5 steps) to 3.1 min (79 atoms, 17 steps) on 16 vCPUs (Intel Xeon), summing to 12 min.", "r²SCAN single point, 15 runs (79 atoms): from 14 s (9 k-points) to 2.4 min (9 k-points, spin-polarised) on 16 vCPUs (Intel Xeon), summing to 20 min.", "r²SCAN single point, 2 runs (10 atoms): 8 s (72 k-points) and 10 s (128 k-points) on 4 vCPUs (Intel Xeon).", "Together these used 9.0 vCPU-hours.", "Its runs, timed or not, include those on the perfect crystal, but not any shared ones behind its element's energy."]}}